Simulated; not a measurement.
{"title": "The residual resistivity of amorphous W36Si24C40", "composition, at.%": {"W": 35.7, "Si": 24.3, "C": 40.0}, "series": ["The residual resistivity of amorphous W–Si–C with W:Si about 3:2", "The residual resistivity of amorphous W–Si–C with about 40 at.% C"], "method": "The Kubo–Greenwood formula, summed by our own script on the levels and velocities of plane-wave PAW DFT in VASP 6.6.1, in r²SCAN, PBEsol and LDA, all on structures that PBEsol relaxed at 520 eV on 2×2×2 k-points. Each method has one self-consistent run on each cell, on 8 other inequivalent k-points, at 400 eV, with a Gaussian smearing of 0.1 eV and the PBE PAW datasets C, Si and W. The runs have no spin, and no moments were tried. A periodic cell conducts perfectly by itself, so each one's conductivity, as a mean over directions, was summed with an added scattering rate η of 0.1 to 0.5 eV (a Lorentzian's half width), and fitted to 1/(ρ + aη) + cη. The result is the cells' mean ρ, and the extrapolation is our own. The atoms are at rest, so it leaves out phonons, as well as grain boundaries, surfaces, spin–orbit coupling and localisation beyond the cell.", "structures found by": "Three glasses of 140 atoms in a cube were quenched on the learned potential PET-MAD-XS, which has no spin, with every mass set to 40 u. Each random packing was held at 4200 K for 4 ps, cooled to 1260 K at a fixed volume, in 20 ps, and then further at zero pressure. The learned potential PET-MAD relaxed its atoms, and PBEsol then relaxed those and its volume. That is a far faster quench than any real one, and a deposited film may be less dense, differently ordered, partly crystalline or of several phases.", "our tests": "We haven't tested the size of the glass's cell, or the speed of its quench.", "lab check": "This method missed its lab check on glasses. r²SCAN (or PBEsol, for one with moments) was off by a factor of 1.5 on average, where our limit for passing is 1.35, against the measured resistivities of 14 amorphous alloys of transition metals with Si, Al or N. It was too low for 12 of them, and sevenfold too low for the richest in Si. It also put two of Ti with Si in the wrong order, among three pairs that differ only in composition. All were of two elements, only one had N, and none had Cu, Ru, Rh, Ir, B, C, O or two transition metals.", "doubts": ["In our lab check, glasses with 65% of Si or more came out too low, by up to sevenfold."], "results": {"r²SCAN": {"the residual resistivity, in µΩ·cm": 265, "the same from each cell alone, µΩ·cm": [254, 273, 267], "the same from η of 0.2 to 0.6 eV, µΩ·cm": 262, "states at the Fermi level, per eV and atom": 0.31}, "PBEsol": {"the residual resistivity, in µΩ·cm": 247, "the same from each cell alone, µΩ·cm": [243, 250, 247], "the same from η of 0.2 to 0.6 eV, µΩ·cm": 244, "states at the Fermi level, per eV and atom": 0.35}, "LDA": {"the residual resistivity, in µΩ·cm": 246, "the same from each cell alone, µΩ·cm": [243, 248, 246], "the same from η of 0.2 to 0.6 eV, µΩ·cm": 243, "states at the Fermi level, per eV and atom": 0.35}}, "the methods' range, as % of their mean": 8, "each element's rough share of the states at the Fermi level within the atoms' spheres, in r²SCAN, %": {"W": 82, "Si": 7, "C": 12}, "the relaxed cells, in PBEsol": {"density, g/cm³": 10.6, "shortest and typical distance from an atom of the first element to the nearest of the second, Å": {"Si–Si": [2.3, 2.51], "Si–W": [2.39, 2.51], "Si–C": [1.79, 1.93], "W–W": [2.63, 2.77], "W–C": [1.92, 2.08], "C–C": [1.34, 2.45]}}, "the first cell": {"vectors, Å": [[11.932, 0.0, 0.0], [0.0, 11.932, 0.0], [0.0, 0.0, 11.932]], "atoms, Å": [["C", 0.74, 11.5, 11.63], ["C", 1.56, 5.11, 9.78], ["C", 10.9, 5.52, 10.88], ["C", 7.8, 1.3, 7.43], ["C", 4.28, 3.86, 9.99], ["C", 2.32, 7.64, 11.39], ["C", 8.07, 0.16, 4.85], ["C", 11.01, 1.13, 4.02], ["C", 9.0, 2.5, 10.3], ["C", 1.25, 3.22, 4.93], ["C", 6.82, 1.52, 8.58], ["C", 9.19, 6.11, 1.68], ["C", 7.06, 0.03, 3.87], ["C", 3.05, 6.94, 5.27], ["C", 6.12, 4.93, 11.53], ["C", 3.01, 5.0, 3.23], ["C", 7.88, 8.26, 11.73], ["C", 6.46, 10.26, 6.76], ["C", 10.9, 6.11, 5.37], ["C", 0.31, 11.13, 8.03], ["C", 9.55, 4.2, 4.3], ["C", 5.76, 0.48, 8.87], ["C", 4.38, 11.89, 4.0], ["C", 9.85, 11.13, 10.1], ["C", 0.56, 2.54, 9.84], ["C", 8.05, 3.55, 1.08], ["C", 10.16, 1.37, 0.79], ["C", 8.78, 8.46, 7.44], ["C", 2.82, 11.54, 9.87], ["C", 10.78, 0.24, 1.23], ["C", 3.48, 8.79, 7.37], ["C", 5.06, 10.32, 11.01], ["C", 6.98, 9.21, 2.43], ["C", 11.79, 4.91, 2.11], ["C", 5.81, 6.69, 8.03], ["C", 2.93, 4.97, 0.37], ["C", 4.79, 9.31, 10.09], ["C", 3.06, 4.82, 7.4], ["C", 6.38, 9.12, 5.96], ["C", 4.36, 2.79, 2.04], ["C", 1.89, 1.57, 1.13], ["C", 4.96, 2.76, 10.69], ["C", 10.47, 2.78, 0.68], ["C", 0.68, 7.92, 6.97], ["C", 9.03, 8.33, 3.96], ["C", 2.37, 10.19, 9.78], ["C", 6.96, 7.52, 0.48], ["C", 0.77, 3.9, 1.65], ["C", 11.34, 8.19, 11.52], ["C", 1.82, 0.67, 2.24], ["C", 8.7, 3.08, 3.89], ["C", 1.97, 4.16, 0.99], ["C", 8.42, 4.18, 8.07], ["C", 4.34, 9.01, 3.63], ["C", 2.53, 9.98, 1.04], ["C", 8.29, 4.84, 9.42], ["Si", 9.75, 10.62, 1.63], ["Si", 7.8, 2.14, 2.46], ["Si", 10.42, 7.76, 9.52], ["Si", 6.4, 5.69, 6.41], ["Si", 7.97, 11.45, 6.7], ["Si", 10.65, 0.06, 6.96], ["Si", 11.79, 2.0, 5.47], ["Si", 10.74, 2.86, 9.53], ["Si", 4.54, 0.8, 5.68], ["Si", 1.76, 11.37, 5.35], ["Si", 10.95, 11.15, 4.05], ["Si", 0.75, 6.67, 2.58], ["Si", 11.72, 11.31, 10.01], ["Si", 6.45, 10.91, 9.84], ["Si", 7.53, 6.18, 10.84], ["Si", 4.67, 5.63, 0.77], ["Si", 5.07, 11.36, 7.44], ["Si", 3.14, 8.17, 1.04], ["Si", 7.89, 8.99, 9.25], ["Si", 9.6, 9.51, 5.68], ["Si", 0.8, 9.3, 3.79], ["Si", 9.35, 1.57, 4.86], ["Si", 6.93, 6.17, 3.78], ["Si", 4.79, 4.18, 8.06], ["Si", 6.92, 3.45, 4.52], ["Si", 8.27, 11.31, 11.36], ["Si", 11.3, 8.74, 1.48], ["Si", 6.06, 0.48, 1.0], ["Si", 2.95, 5.93, 10.76], ["Si", 4.2, 10.82, 0.66], ["Si", 4.64, 3.23, 5.47], ["Si", 2.78, 0.92, 3.89], ["Si", 0.01, 3.97, 7.35], ["Si", 3.19, 1.07, 8.53], ["W", 5.56, 7.72, 2.09], ["W", 9.73, 4.19, 2.22], ["W", 9.36, 4.21, 11.35], ["W", 5.34, 7.7, 4.97], ["W", 5.21, 5.86, 9.85], ["W", 9.56, 6.39, 3.78], ["W", 3.31, 2.88, 0.16], ["W", 1.12, 9.42, 11.41], ["W", 5.72, 10.72, 2.86], ["W", 8.81, 0.82, 9.26], ["W", 9.25, 5.07, 6.19], ["W", 9.47, 9.22, 11.24], ["W", 2.53, 10.67, 7.65], ["W", 3.13, 8.29, 9.41], ["W", 5.92, 3.12, 0.72], ["W", 0.49, 10.89, 1.74], ["W", 6.83, 3.19, 6.99], ["W", 1.71, 1.17, 10.83], ["W", 2.31, 1.9, 6.16], ["W", 9.91, 10.04, 8.25], ["W", 2.52, 4.86, 5.33], ["W", 5.52, 1.69, 3.34], ["W", 0.03, 9.85, 6.19], ["W", 7.27, 5.52, 1.35], ["W", 4.52, 0.67, 10.72], ["W", 2.93, 10.56, 3.1], ["W", 5.57, 8.82, 8.24], ["W", 2.34, 3.51, 8.97], ["W", 2.45, 3.12, 2.9], ["W", 6.98, 3.23, 9.95], ["W", 8.37, 10.22, 3.63], ["W", 10.95, 6.44, 0.83], ["W", 7.83, 6.71, 8.34], ["W", 8.09, 1.68, 0.02], ["W", 0.8, 7.1, 5.07], ["W", 11.84, 1.94, 2.07], ["W", 8.68, 8.12, 1.83], ["W", 11.74, 4.55, 4.25], ["W", 1.27, 6.09, 7.91], ["W", 3.93, 6.76, 7.17], ["W", 10.32, 5.31, 8.87], ["W", 7.94, 7.61, 5.68], ["W", 0.57, 9.04, 8.69], ["W", 0.56, 1.37, 8.11], ["W", 3.14, 6.94, 3.24], ["W", 0.61, 6.81, 10.41], ["W", 10.55, 7.35, 7.02], ["W", 9.79, 2.49, 7.2], ["W", 5.06, 4.59, 3.14], ["W", 2.91, 9.01, 5.32]]}, "notes_on_the_results": {"doubts": ["Up to 28 of a cell's light atoms ended within 1.6 Å of another, and so are bonded to each other."]}, "run_times": ["melting and quenching, on the learned potential PET-MAD-XS, 3 runs (140 atoms): 1,543 to 1,551 s each on 4 vCPUs (AMD EPYC).", "relaxations with the learned potential PET-MAD, and not DFT, 3 runs (140 atoms): 48 to 72 s each on 4 vCPUs (AMD EPYC).", "PBEsol relaxation, in VASP, 9 runs (140 atoms): 861 to 1,862 s each on 32 vCPUs (AMD EPYC, Intel Xeon).", "r²SCAN single point with optical matrix elements, in VASP, 3 runs (140 atoms): 612 to 765 s each on 32 vCPUs (AMD EPYC).", "PBEsol single point with optical matrix elements, in VASP, 3 runs (140 atoms): 382 to 410 s each on 32 vCPUs (AMD EPYC, Intel Xeon).", "LDA single point with optical matrix elements, in VASP, 3 runs (140 atoms): 451 to 1,142 s each on 32 vCPUs (AMD EPYC, Intel Xeon)."]}